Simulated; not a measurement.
{"formula": "Ca2MgZn3Ga4", "space_group": "P-4m2", "property": "optical response and colour of a metal", "method": {"name": "r²SCAN", "program": "dft", "known_error": "In our tests on 21 metals, its reflectance near 633 nm missed the measured one by 4 percentage points in the median, but by 19 to 28 in copper, TiN and AuAl₂, and in an earlier test by 38 in VN."}, "notes": ["The spectrum is that of independent particles, without local fields or spin–orbit coupling. The free electrons' damping isn't calculated, but taken as 0.1 eV. The transitions between bands are smeared by 0.1 eV, and their lifetimes, which would smooth peaks and dips, are left out.", "A reflectance is a flat surface's at normal incidence, and the colour is that of its mirror reflection in daylight. They and ε are means over polarisations. The film is free-standing and has that mean ε, and the sunlight is AM1.5G. The sphere is far smaller than the wavelength, and a value for a range is a mean over photon energy.", "The lowest plasmon is taken as the first energy at which ε₁ rises through zero with an ε₂ under 2, or under 5 if that zero is sharp. The strongest peak of energy loss can lie far higher. Over 8 eV ε₁ often grazes zero, so the plasmon can be many eV wide, and another zero could have counted. Its energy hasn't been tested against measurement."], "structure": {"cell": {"a": 4.17, "c": 11.262}, "sites": [["Ca", "2g", 0, 0.5, 0.2602], ["Mg", "1a", 0, 0, 0], ["Zn", "1b", 0.5, 0.5, 0], ["Zn", "2g", 0, 0.5, 0.6346], ["Ga", "1c", 0.5, 0.5, 0.5], ["Ga", "1d", 0, 0, 0.5], ["Ga", "2g", 0, 0.5, 0.8529]], "relaxed_in": "r²SCAN", "starting_structure": "a calculated one from the Alexandria database"}, "values": {"unscreened_plasma_energy_of_free_electrons_eV": 5.93, "least_unscreened_plasma_energy_over_polarisations_eV": 5.14, "polarisation_of_plasmon_and_onset": "across c", "lowest_plasmon_eV": 12.93, "interband_onset_eV": null, "reflectance_percent": {"450 nm": 58, "550 nm": 58, "633 nm": 60, "650 nm": 61}, "permittivity_at_633_nm": {"ε1": -4.6, "ε2": 20}, "interband_ε2": {"0.5 eV": 35, "0.75 eV": 24, "1 eV": 15, "1.25 eV": 14, "1.5 eV": 17, "2 eV": 19, "3 eV": 13, "5 eV": 5.0}, "plasmonic_quality_−ε1/ε2_at_633_nm": 0.23, "colour_CIELAB": {"L*": 81, "a*": 1, "b*": 1, "C*": 2}, "sunlight_absorbed_by_an_opaque_piece_percent": 36, "daylight_through_a_10_nm_film_percent": 23, "width_of_hyperbolic_range_eV": 0.0, "absorption_of_a_small_sphere_in_water_um2_per_um3": {"400 to 700 nm": 15, "700 to 1350 nm": 6.4}, "mean_interband_ε2_from_800_to_2500_nm": 19}, "ground_state": {"method": "r²SCAN", "program": "dft", "energy_above_hull_meV_per_atom": 49, "magnetic_order": "none"}, "notes_on_the_results": {"notes": ["The free electrons' plasma energy is 5.93 eV (6.3 across c and 5.1 along c). The plasmon is given for light polarised across c, where the crystal conducts best. That polarisation's ε₁ first rises through zero at 1.55 eV, but with an ε₂ of 23 that is too damped to count as a plasmon. The lowest zero that is sharp, or has little loss, is the plasmon at 12.93 eV.", "Up to 8 eV, the mean ε₂ of the transitions between bands has a local peak of 25 at 1.7 eV. For light polarised across c, the ε₂ of the transitions between bands is already over 1 at 0.3 eV, the lowest energy that is looked at, so no onset is given. A clear window, in which it stays under 1 just above the plasmon, is looked for only where the plasmon lies under 5 eV.", "At 633 nm, by axis, ε is −8.4 + 19i across c and 3.1 + 23i along c. Depending on the polarisation, it reflects 63% across c and 54% along c, a contrast of 9 points.", "Between 0.5 and 5 eV, a small sphere of it in water absorbs with its most prominent peak at 1.38 eV, where its cross-section for each volume is 9.3 μm² per μm³ and ε is −3.3 + 13i for the polarisation that absorbs most. By 5 eV that cross-section has risen further, to 93. The sphere's plasmon needs ε₁ near −3.5 and a small ε₂.", "From 1.61 eV to 2.07 eV, ε₁ is negative for one polarisation and positive for another, and that is the widest of several such stretches. But to count as hyperbolic it has to be larger in size than ε₂ in both, and no such range is 0.05 eV wide. Within that stretch it comes nearest at 1.76 eV, where ε is −9.1 + 28i across c and 4.8 + 18i along c."]}, "run_times": {"this_property": ["r²SCAN single point with independent-particle optics (10 atoms, 324 k-points, 162-point k-mesh for the optics, 128 bands, k·p interpolation between the k-points): 76 s on 4 vCPUs (AMD EPYC)."]}}